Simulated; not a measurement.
{"formula": "Pt2MnAl", "space_group": "I4/mmm", "property": "Bader charges", "method": {"name": "r²SCAN, with Bader's analysis of the density", "program": "our DFT code", "known_error": "In our tests on over 100 crystals, our DFT code's and VASP's mean charges of an element differed by 0.01 e in the median, and by about 0.3 e at most, in perchlorates, where our DFT code's match a calculation with all the electrons."}, "notes": ["A Bader charge is not an oxidation state: in a salt it's usually smaller, and in an alloy it also counts how the atoms share the space.", "Our own script averages the atoms' charges, and gives any maximum of the density on a bond between two like atoms of a non-metal or metalloid to those atoms.", "Electrons between the atoms, as in an electride, count as an atom's unless the density has a maximum there.", "The values leave out spin–orbit coupling.", "The remaining notes are on the crystal's structure and ground state.", "r²SCAN can give a metal moments that are too large, or that the real one lacks, and can choose the wrong order."], "caution": "The crystal's structure or ground state is in some doubt; see the notes after the results.", "values": {"mean_charges_e": {"Pt": -1.53, "Mn": 1.01, "Al": 2.06}, "mean_basin_volumes_Å3": {"Pt": 21.6, "Mn": 9.8, "Al": 5.5}}, "structure": {"cell": {"a": 4.541, "c": 5.687}, "sites": [["Pt", "4d", 0, 0.5, 0.25], ["Mn", "2a", 0, 0, 0], ["Al", "2b", 0, 0, 0.5]], "relaxed_in": "r²SCAN", "starting_structure": "a calculated one from the Materials Project"}, "ground_state": {"method": "r²SCAN", "program": "our DFT code", "energy_above_hull_meV_per_atom": 54, "magnetic_order": "antiferromagnetic", "kind_of_order_is_decided_in_this_method": false}, "notes_on_the_results": {"notes": ["The remaining notes are on the crystal's structure and ground state.", "The crystal's relaxation began in space group Fm-3m with 4 atoms in the primitive cell, and didn't keep that symmetry.", "The magnetic order is undecided, since the lowest states are too close to rank with confidence."]}, "run_times": {"this_property": ["Our DFT code, r²SCAN single point with Bader charges (16 atoms, 1,024 k-points, spin-polarised): 48 s on 16 vCPUs (AMD EPYC)."]}}